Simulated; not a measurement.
{"formula": "Zr4NiCuP2", "space_group": "Pm", "property": "Bader charges", "method": {"name": "r²SCAN, with Bader's analysis of the density", "program": "our DFT code", "known_error": "In our tests on over 100 crystals, our DFT code's and VASP's mean charges of an element differed by 0.01 e in the median, and by about 0.3 e at most, in perchlorates, where our DFT code's match a calculation with all the electrons."}, "notes": ["A Bader charge is not an oxidation state: in a salt it's usually smaller, and in an alloy it also counts how the atoms share the space.", "Our own script averages the atoms' charges, and gives any maximum of the density on a bond between two like atoms of a non-metal or metalloid to those atoms.", "Electrons between the atoms, as in an electride, count as an atom's unless the density has a maximum there."], "caution": "The crystal's structure or ground state is in some doubt; see the notes after the results.", "structure": {"cell": {"a": 5.264, "b": 3.638, "c": 7.52, "beta": 110.16}, "sites": [["Zr", "1a", 0, 0, 0], ["Zr", "1a", 0.4927, 0, 0.4923], ["Zr", "1b", 0.0562, 0.5, 0.635], ["Zr", "1b", 0.5615, 0.5, 0.1458], ["Ni", "1a", 0.9245, 0, 0.3566], ["Cu", "1b", 0.6368, 0.5, 0.7821], ["P", "1a", 0.4168, 0, 0.858], ["P", "1b", 0.1348, 0.5, 0.2803]], "relaxed_in": "r²SCAN", "starting_structure": "a calculated one from the Open Quantum Materials Database"}, "values": {"mean_charges_e": {"Zr": 1.46, "Ni": -1.33, "Cu": -1.19, "P": -1.66}, "mean_basin_volumes_Å3": {"Zr": 14.9, "Ni": 17.5, "Cu": 17.6, "P": 20.2}}, "ground_state": {"method": "r²SCAN", "program": "our DFT code", "energy_above_hull_meV_per_atom": 4, "magnetic_order": "ferromagnetic", "kind_of_order_is_decided_in_this_method": false}, "notes_on_the_results": {"notes": ["The remaining notes are on the crystal's structure and ground state.", "The magnetic order is undecided, since the lowest states are too close to rank with confidence. DFT often gives a metal weak moments that the real one lacks, so this one's may not be real."]}, "run_times": {"this_property": ["Our DFT code, r²SCAN single point with Bader charges (8 atoms, 630 k-points, spin-polarised): 1.9 min on 16 vCPUs (AMD EPYC)."]}}